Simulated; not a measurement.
{"formula": "AuInS2", "space_group": "P6_3/mmc", "property": "spin–orbit splittings at the band edges", "method": {"name": "r²SCAN with spin–orbit coupling", "program": "dft", "known_error": "In our tests on 11 semiconductors with no atom heavier than tellurium, r²SCAN's split-off energies were typically 5% under the measured ones (in Carrier and Wei, arXiv:cond-mat/0403409), while its gaps are usually too narrow, and its spin splittings have had only one test against measurement (Sakano et al., arXiv:1205.3005)."}, "notes": ["The bands, and so the gap, were made self-consistent with spin–orbit coupling, with no atom moved.", "The crystal has an inversion, which with time reversal keeps every level twofold, so no band's spins are split.", "Coordinates of k are in the reciprocal axes of the conventional cell.", "The remaining notes are on the crystal's structure and ground state.", "The gap in r²SCAN is typically 20 to 30% too narrow, by our tests."], "values": {"r²SCAN_gap_without_the_coupling_eV": 1.26, "r²SCAN_gap_with_the_coupling_eV": 1.26, "valence_top_at": "near k = (0.28, 0, 0)", "conduction_bottom_at": "Γ", "valence_spin_splitting_meV": 0, "valence_spin_splitting_coefficient_α_eV_Å": 0, "conduction_spin_splitting_meV": 0, "conduction_spin_splitting_coefficient_α_eV_Å": 0}, "structure": {"cell": {"a": 3.882, "c": 14.609}, "sites": [["Au", "2c", "1/3", "2/3", 0.25], ["In", "2a", 0, 0, 0], ["S", "4f", "1/3", "2/3", 0.0937]], "relaxed_in": "r²SCAN", "starting_structure": "a calculated one, made by putting other elements into a structure from the Materials Project or the Crystallography Open Database and relaxing it with the learned potential PET-OMat"}, "ground_state": {"method": "r²SCAN", "program": "dft", "energy_above_hull_meV_per_atom": 0, "magnetic_order": "none"}, "notes_on_the_results": {"notes": ["Without the coupling, neither edge is a threefold level that lies clear of the other bands, so no split-off energy is given."]}, "run_times": {"this_property": ["r²SCAN+SOC single point with band energies (8 atoms, 72 k-points, with a search for the band edges over many further k-points): 8 s on 16 vCPUs (AMD EPYC)."]}}